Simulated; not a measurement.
{"formula": "NaCaIrH6", "space_group": "F-43m", "property": "Raman spectrum", "method": {"name": "harmonic modes at Γ, from force constants, Born charges and Raman tensors by perturbation theory in r²SCAN, with Placzek's formula for a powder's areas at 532 nm and 300 K, off resonance", "program": "The DFT code, with our own scripts for the modes, their symmetries and their areas", "known_error": "In our tests on 40 insulators, half of 110 measured Raman lines were met within 1.4%, and nine in ten within 7%; the line of largest area was the one that is measured strongest in 8 of 10 crystals (whose spectra we took from memory), and no efficiency was set against a measured one."}, "notes": ["Strongest means of largest area. Widths aren't calculated, and a narrow line may stand taller.", "Only a few kinds of bond are examined in naming a mode's motion, so it may also stretch others.", "Polar modes are given at their transverse frequencies, with only the Raman area that is scattered within about 15 cm⁻¹ of those. Their longitudinal and oblique waves scatter at other frequencies, and are left out of the lines, the total and the shares.", "Stability away from Γ wasn't calculated.", "The values leave out spin–orbit coupling.", "The remaining notes are on the crystal's structure and ground state.", "The gap in r²SCAN is typically 20 to 30% too narrow, by our tests.", "With spin–orbit coupling a gap in r²SCAN is usually too narrow, so it needn't be nearer the real one than the gap without."], "values": {"lines_allowed_by_symmetry": 7, "strongest_line_cm-1": 837, "strongest_line_percent_of_area": 52, "strongest_line_efficiency_1e-9_per_cm_per_sr": 930, "total_efficiency_1e-9_per_cm_per_sr": 1800, "lines": [{"frequency_cm-1": 163, "symmetry": "T2", "area_percent_of_strongest": 3, "kinetic_energy_and_motion": "Na 50%, Ca 27%, Ir 23%"}, {"frequency_cm-1": 186, "symmetry": "T2", "area_percent_of_strongest": 3, "kinetic_energy_and_motion": "Ca 57%, Na 41%"}, {"frequency_cm-1": 837, "symmetry": "T2", "area_percent_of_strongest": 100, "kinetic_energy_and_motion": "H 100%; bends IrH₆ groups"}, {"frequency_cm-1": 930, "symmetry": "T2", "area_percent_of_strongest": 17, "kinetic_energy_and_motion": "H 99%; bends IrH₆ groups"}, {"frequency_cm-1": 1757, "symmetry": "T2", "area_percent_of_strongest": "<1", "kinetic_energy_and_motion": "H 99%; stretches Ir–H antisymmetrically"}, {"frequency_cm-1": 2069, "symmetry": "E", "area_percent_of_strongest": 8, "kinetic_energy_and_motion": "H 100%; stretches Ir–H antisymmetrically"}, {"frequency_cm-1": 2093, "symmetry": "A1", "area_percent_of_strongest": 62, "kinetic_energy_and_motion": "H 100%; stretches Ir–H symmetrically"}], "optical_modes_by_where_symmetry_allows_them": {"Raman": "A1 + E", "Raman and infrared": "5T2", "neither Raman nor infrared": "2T1"}, "mean_electronic_permittivity": 3.66}, "structure": {"cell": {"a": 7.175}, "sites": [["Na", "4a", 0, 0, 0], ["Ca", "4b", 0.5, 0.5, 0.5], ["Ir", "4c", 0.25, 0.25, 0.25], ["H", "24g", 0.0177, 0.25, 0.25]], "relaxed_in": "r²SCAN", "starting_structure": "a calculated one from the Materials Project"}, "ground_state": {"method": "r²SCAN", "program": "dft", "energy_above_hull_meV_per_atom": 0, "magnetic_order": "none"}, "run_times": {"this_property": ["r²SCAN DFPT Γ-point phonons, permittivity and Born charges with their ground state (9 atoms, 5×5×5 k-mesh, further k-points of its own for the field's response): 23 s on 4 vCPUs (AMD EPYC).", "r²SCAN DFPT Raman tensors and χ⁽²⁾ with their ground state (9 atoms, 3×3×3 k-mesh, 5×5×5 k-mesh for the density and further k-points of its own for the field's response): 14 s on 16 vCPUs (AMD EPYC).", "Together these used 5.3 vCPU-minutes."]}}